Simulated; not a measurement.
{"formula": "Ca2RhAu", "space_group": "P4/mmm", "property": "Bader charges", "method": {"name": "r²SCAN, with Bader's analysis of the density", "program": "our DFT code", "known_error": "In our tests on over 100 crystals, our DFT code's and VASP's mean charges of an element differed by 0.01 e in the median, and by about 0.3 e at most, in perchlorates, where our DFT code's match a calculation with all the electrons."}, "notes": ["A Bader charge is not an oxidation state: in a salt it's usually smaller, and in an alloy it also counts how the atoms share the space.", "Our own script averages the atoms' charges, and gives any maximum of the density on a bond between two like atoms of a non-metal or metalloid to those atoms.", "Electrons between the atoms, as in an electride, count as an atom's unless the density has a maximum there.", "The values leave out spin–orbit coupling."], "structure": {"cell": {"a": 5.008, "c": 3.428}, "sites": [["Ca", "2e", 0, 0.5, 0.5], ["Rh", "1a", 0, 0, 0], ["Au", "1c", 0.5, 0.5, 0]], "relaxed_in": "r²SCAN", "starting_structure": "a calculated one from the Alexandria database"}, "values": {"mean_charges_e": {"Ca": 1.33, "Rh": -1.39, "Au": -1.27}, "mean_basin_volumes_Å3": {"Ca": 13.1, "Rh": 29.6, "Au": 30.1}}, "ground_state": {"method": "r²SCAN", "program": "our DFT code", "energy_above_hull_meV_per_atom": 80, "magnetic_order": "none"}, "run_times": {"this_property": ["Our DFT code, r²SCAN single point with Bader charges (4 atoms, 2,420 k-points): 33 s on 4 vCPUs (Intel Xeon)."]}}